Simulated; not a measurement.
{"material": "GaN with In on 41.7% of the cation sites, stress-free", "series": ["GaN with 20 X on cation sites, in a cell of 48 formula units, stress-free: the element X changes", "GaN with n In on cation sites, in a cell of 48 formula units, stress-free: the number n changes"], "method": "Plane-wave PAW DFT in our DFT code, with static nuclei, in a neutral periodic cell of 48 formula units, Ga28In20N48. Structures were searched with the learned potential PET-MAD, which also proposed the steps, and relaxed on r²SCAN+rVV10's forces at the k-point (¼, ¼, ¼). Values in r²SCAN, PBEsol and LDA are each relaxed again in that functional, on its own lattice, and HSE06's are single points on the r²SCAN+rVV10 structures. Energies, gaps and charges are taken on four k-points that include Γ, after a search for lower electronic states, which also tries spin in the main method, and in the others if the gap is narrow. A gap is between the last filled and the first empty level there, a defect's included. The smooth cutoff is centred at 570 eV, or 510 eV in HSE06. The cell's size and c/a are free, and it keeps its hexagonal or cubic shape. The cations are in one fixed quasi-random arrangement. Coordinations are Hoppe's effective ones, with their weighted bond lengths. The layered structure is the wurtzite's own cell, relaxed with each column's mean buckling held at zero, so it needn't be a minimum. Rock salt and zinc blende have a quasi-random arrangement of their own. Two cells' levels are lined up by the mean electrostatic potential at their N atoms. There is no vibrational, surface or interface energy.", "known_errors": ["The checks against measurements give mean differences, for r²SCAN+rVV10 unless another method is named. Our marks were set beforehand. A value's is in brackets, and changes between compositions or stresses have to be within 50% of their size, with 80% going the right way.", "The lattice constant a, against AlScN and GaScN films: 0.8% off on 13 values (mark 1%); the changes are 31% off; 9 of 9 go the right way. This met our marks.", "The ratio c/a, against AlScN, AlBN, GaScN and ZnMgO films: 0.9% off on 20 values (mark 1.5%); the changes are 33% off; 12 of 12 go the right way. This met our marks.", "The HSE06 gap, against AlScN, AlBN, AlYN and ZnMgO films: 12% off on 13 values (mark 10%); the changes are 39% off; 7 of 8 go the right way. This missed our marks.", "The dopant's share past which rock salt is lower than wurtzite, against where it first appears in films: 33% off on 4 values (mark 25%). This missed our marks. It's 49% against 35 to 40% in AlScN, 37% against 58% in ZnMgO, and 19% against 30% in AlCrN.", "Other dopants weren't checked, nor the effects of vacancies or strain.", "VASP's r²SCAN+rVV10 differs by 1% on 7 energies (of 339 meV per formula unit on average).", "In undoped crystals, on 33 energies (of 350 meV per formula unit on average), the differences from the RPA are 3% for r²SCAN+rVV10, 5% for r²SCAN, 9% for PBEsol, 6% for LDA and 4% for HSE06.", "A doped cell's stress-free phases are searched twice, the second time harder. So a lower form may remain.", "Another quasi-random arrangement of the dopants changed 36 energies between phases by 5% on average, and 27 meV per formula unit at most."], "doubts": ["Some of these results are doubtful; see the notes after them."], "energy_over_the_wurtzite_phase_meV_per_formula_unit": {"layered hexagonal (held flat)": {"r²SCAN+rVV10": 397.8, "r²SCAN": 404.1, "PBEsol": 386.3, "LDA": 402.4, "HSE06": 409.9, "methods_agree_on_the_sign": "yes"}, "rock salt": {"r²SCAN+rVV10": 660.2, "LDA": 670.0, "HSE06": 748.3, "methods_agree_on_the_sign": "yes among these, but there is no value in r²SCAN and PBEsol"}, "zinc blende": {"r²SCAN+rVV10": 7.7, "r²SCAN": 8.0, "PBEsol": 5.3, "LDA": 3.9, "HSE06": 12.8, "methods_agree_on_the_sign": "yes"}}, "lowest_of_these": {"r²SCAN+rVV10": "wurtzite", "r²SCAN": "wurtzite", "PBEsol": "wurtzite", "LDA": "wurtzite", "HSE06": "wurtzite"}, "changes": {"from": "GaN, stress-free", "the layered hexagonal (held flat) phase's energy over the wurtzite phase's, in meV per formula unit": {"r²SCAN+rVV10": -92.4, "r²SCAN": -91.3, "PBEsol": -81.8, "LDA": -84.6, "HSE06": -79.8, "methods_agree_on_the_sign": "yes"}, "the rock salt phase's energy over the wurtzite phase's, in meV per formula unit": {"r²SCAN+rVV10": -231.1, "LDA": -210.6, "HSE06": -206.8, "methods_agree_on_the_sign": "yes among these, but there is no value in r²SCAN and PBEsol"}, "the zinc blende phase's energy over the wurtzite phase's, in meV per formula unit": {"r²SCAN+rVV10": -6.0, "r²SCAN": -6.0, "PBEsol": -6.3, "LDA": -6.9, "HSE06": -6.1, "methods_agree_on_the_sign": "yes"}, "the wurtzite phase's gap, in eV": {"r²SCAN+rVV10": -1.28, "r²SCAN": -1.27, "PBEsol": -1.18, "LDA": -1.26, "HSE06": -1.38, "methods_agree_on_the_sign": "yes"}, "the wurtzite phase's last filled and first empty levels, in eV": {"HSE06": [0.14, -1.24]}}, "phases": {"wurtzite": {"search": "PET-MAD relaxed 51 starts, of which 51 kept this phase, and r²SCAN+rVV10 refined 2.", "r²SCAN+rVV10": {"a_A": 3.325, "c_A": 5.395, "c_over_a": 1.623, "mean_u": 0.3776, "least_and_most_buckling_of_a_column_A": [0.53, 0.76], "volume_per_cation_site_A3": 25.83, "by_element": {"Ga": {"coordination": 4.0, "bond_A": 1.965, "bader_charge_e": 1.65}, "In": {"coordination": 4.0, "bond_A": 2.133, "bader_charge_e": 1.56}, "N": {"coordination": 3.8, "bond_A": 2.016, "bader_charge_e": -1.61}}}, "r²SCAN": {"a_A": 3.334, "c_A": 5.408}, "PBEsol": {"a_A": 3.328, "c_A": 5.404}, "LDA": {"a_A": 3.297, "c_A": 5.358}, "gap_eV": {"r²SCAN+rVV10": 1.09, "r²SCAN": 1.09, "PBEsol": 0.71, "LDA": 0.87, "HSE06": 1.88}}, "layered hexagonal (held flat)": {"r²SCAN+rVV10": {"a_A": 3.477, "c_A": 4.835, "c_over_a": 1.39, "mean_u": 0.5, "least_and_most_buckling_of_a_column_A": [0.0, 0.0], "volume_per_cation_site_A3": 25.31, "by_element": {"Ga": {"coordination": 3.5, "bond_A": 1.962, "bader_charge_e": 1.67}, "In": {"coordination": 4.2, "bond_A": 2.164, "bader_charge_e": 1.63}, "N": {"coordination": 3.5, "bond_A": 2.026, "bader_charge_e": -1.65}}}, "r²SCAN": {"a_A": 3.478, "c_A": 4.887}, "PBEsol": {"a_A": 3.479, "c_A": 4.858}, "LDA": {"a_A": 3.449, "c_A": 4.804}, "gap_eV": {"r²SCAN+rVV10": 1.03, "r²SCAN": 1.02, "PBEsol": 0.63, "LDA": 0.85, "HSE06": 1.79}, "last_filled_and_first_empty_levels'_shifts_from_the_wurtzite_phase_eV": {"HSE06": [0.09, 0.0]}}, "rock salt": {"search": "PET-MAD relaxed 59 starts, of which 45 kept this phase, and r²SCAN+rVV10 refined 6.", "r²SCAN+rVV10": {"a_A": 4.464, "volume_per_cation_site_A3": 22.24, "by_element": {"Ga": {"coordination": 4.7, "bond_A": 2.062, "bader_charge_e": 1.67}, "In": {"coordination": 5.8, "bond_A": 2.286, "bader_charge_e": 1.67}, "N": {"coordination": 4.8, "bond_A": 2.136, "bader_charge_e": -1.67}}}, "LDA": {"a_A": 4.436}, "gap_eV": {"r²SCAN+rVV10": 1.22, "LDA": 0.98, "HSE06": 1.89}, "last_filled_and_first_empty_levels'_shifts_from_the_wurtzite_phase_eV": {"HSE06": [0.14, 0.15]}}, "zinc blende": {"search": "PET-MAD relaxed 51 starts, of which 51 kept this phase, and r²SCAN+rVV10 refined 2.", "r²SCAN+rVV10": {"a_A": 4.692, "volume_per_cation_site_A3": 25.82, "by_element": {"Ga": {"coordination": 4.0, "bond_A": 1.962, "bader_charge_e": 1.64}, "In": {"coordination": 4.0, "bond_A": 2.138, "bader_charge_e": 1.54}, "N": {"coordination": 3.8, "bond_A": 2.015, "bader_charge_e": -1.6}}}, "r²SCAN": {"a_A": 4.704}, "PBEsol": {"a_A": 4.698}, "LDA": {"a_A": 4.655}, "gap_eV": {"r²SCAN+rVV10": 0.94, "r²SCAN": 0.94, "PBEsol": 0.56, "LDA": 0.73, "HSE06": 1.71}, "last_filled_and_first_empty_levels'_shifts_from_the_wurtzite_phase_eV": {"HSE06": [0.01, -0.17]}}}, "r²SCAN+rVV10_structure_of_the_wurtzite_phase": {"cell_A": [[9.975, 0.0, 0.0], [0.0, 11.518, 0.0], [0.0, 0.0, 10.79]], "fractional_positions": {"Ga": "0.9972 0.0051 0.9940; 0.1631 0.2443 0.9954; 0.9936 0.0040 0.5029; 0.1572 0.2505 0.5044; 0.9955 0.1665 0.7495; 0.1572 0.4122 0.7481; 0.9975 0.6710 0.2583; 0.1599 0.9213 0.2511; 0.9927 0.4974 0.5076; 0.9943 0.6667 0.7449; 0.1586 0.9197 0.7501; 0.3318 0.1692 0.2548; 0.5040 0.4134 0.2545; 0.5076 0.2496 0.4975; 0.5046 0.7504 0.9962; 0.5050 0.9207 0.2510; 0.5055 0.9148 0.7503; 0.8335 0.2503 0.9877; 0.6744 0.0006 0.5031; 0.8347 0.2497 0.5101; 0.6729 0.1631 0.7429; 0.8331 0.4164 0.7475; 0.6660 0.4989 0.9963; 0.8379 0.9135 0.2554; 0.6759 0.4983 0.5043; 0.8343 0.7485 0.5032; 0.6741 0.6676 0.7515; 0.8375 0.9174 0.7430", "In": "0.0000 0.1614 0.2485; 0.1641 0.4126 0.2528; 0.9946 0.4948 0.9942; 0.1584 0.7571 0.0019; 0.1563 0.7553 0.4995; 0.3330 0.9979 0.0050; 0.5040 0.2504 0.0037; 0.3336 0.0049 0.4944; 0.3306 0.1639 0.7444; 0.5072 0.4149 0.7447; 0.3326 0.4960 0.0010; 0.3351 0.6730 0.2468; 0.3329 0.4923 0.4985; 0.5112 0.7538 0.5041; 0.3306 0.6709 0.7529; 0.6734 0.9985 0.9962; 0.6703 0.1639 0.2557; 0.8313 0.4179 0.2535; 0.8339 0.7523 0.9978; 0.6673 0.6673 0.2486", "N": "0.9966 0.9885 0.1785; 0.1762 0.2413 0.1775; 0.9945 0.1669 0.4491; 0.1474 0.4103 0.4497; 0.9985 0.0039 0.6854; 0.1510 0.2518 0.6851; 0.9978 0.1678 0.9346; 0.1642 0.4011 0.9299; 0.0002 0.5157 0.1909; 0.1533 0.7591 0.2021; 0.9859 0.6571 0.4402; 0.1495 0.9297 0.4307; 0.9968 0.5005 0.6912; 0.1503 0.7581 0.6974; 0.9990 0.6633 0.9220; 0.1536 0.9286 0.9300; 0.3338 0.0013 0.2075; 0.4914 0.2514 0.2021; 0.3304 0.1861 0.4391; 0.5193 0.4118 0.4388; 0.3332 0.9824 0.6937; 0.5131 0.2400 0.6777; 0.3252 0.1711 0.9404; 0.5110 0.4214 0.9388; 0.3455 0.4940 0.2006; 0.5034 0.7669 0.1782; 0.3345 0.6697 0.4448; 0.5165 0.9265 0.4314; 0.3192 0.4923 0.6966; 0.5156 0.7530 0.7002; 0.3402 0.6743 0.9514; 0.5023 0.9074 0.9302; 0.6734 0.9882 0.1948; 0.8344 0.2508 0.1688; 0.6739 0.1653 0.4539; 0.8339 0.4110 0.4530; 0.6702 0.9977 0.6876; 0.8343 0.2507 0.6916; 0.6767 0.1698 0.9244; 0.8186 0.4106 0.9292; 0.6549 0.4943 0.1782; 0.8449 0.7556 0.1963; 0.6816 0.6579 0.4458; 0.8353 0.9150 0.4417; 0.6814 0.5083 0.6848; 0.8339 0.7525 0.6874; 0.6596 0.6602 0.9354; 0.8479 0.9220 0.9224"}}, "notes_on_the_results": {"doubts": ["In r²SCAN, the rock salt phase distorted past our own limit of 0.40 Å rms. It ended 0.93 Å rms from that lattice's sites.", "In PBEsol, the rock salt phase distorted past our own limit of 0.40 Å rms. It ended 0.81 Å rms from that lattice's sites."]}, "run_times": ["one phase's search with PET-MAD, and its r²SCAN+rVV10 relaxations in our DFT code, 6 runs (96 atoms): 125 to 511 s each on 4 vCPUs (AMD EPYC).", "one route's r²SCAN+rVV10 relaxations and elastic bands in our DFT code, with starts and steps from PET-MAD (96 atoms): 874 s on 4 vCPUs (AMD EPYC).", "r²SCAN+rVV10 single points in our DFT code, with a search for lower electronic states and Bader charges (96 atoms): 273 s on 16 vCPUs (AMD EPYC).", "the phases, bands and saddle relaxed again in r²SCAN, in our DFT code, with steps from PET-MAD (96 atoms): 872 s on 8 vCPUs (AMD EPYC).", "r²SCAN single points in our DFT code, with a search for lower electronic states (96 atoms): 89 s on 16 vCPUs (AMD EPYC).", "the phases, bands and saddle relaxed again in PBEsol, in our DFT code, with steps from PET-MAD (96 atoms): 743 s on 8 vCPUs (AMD EPYC).", "PBEsol single points in our DFT code, with a search for lower electronic states (96 atoms): 252 s on 16 vCPUs (AMD EPYC).", "the phases, bands and saddle relaxed again in LDA, in our DFT code, with steps from PET-MAD (96 atoms): 495 s on 8 vCPUs (AMD EPYC).", "LDA single points in our DFT code, with a search for lower electronic states (96 atoms): 55 s on 16 vCPUs (AMD EPYC).", "HSE06 single points in our DFT code, with a search for lower electronic states (96 atoms): 159 s on one H200."]}